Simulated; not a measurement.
{"formula": "NiSi0.5Ge0.5", "space_group": "Pnma", "property": "random alloy", "of": {"alloy": "NiSi1-xGex", "x": 0.5}, "method": {"name": "r²SCAN on a special quasirandom cell of 64 atoms, at 0 K and without the entropy of mixing", "program": "The DFT code, and icet 4.0 for the arrangement", "known_error": "We have no test on such alloys, and in our tests on six alloys of two metals, the mixing energy missed the measured or fitted one by 17 meV per atom on average, and by 48 in Cu–Au."}, "notes": ["Neither end member was found to have moments, and the cell was calculated without spin.", "The distances are means over each shared site's 8 nearest atoms.", "The formation energy is relative to ferromagnetic fcc Ni, diamond Ge and diamond Si."], "structure": {"cell": {"a": 5.211, "b": 3.389, "c": 5.708}, "sites": [["Ni", "4c", 0.0062, 0.25, 0.1914], [{"Si": 0.5, "Ge": 0.5}, "4c", 0.1851, 0.25, 0.5837]], "relaxed_in": "r²SCAN", "starting_structure": "one between the relaxed NiSi and NiGe, both begun in the structure of NiSi, which is a measured one from the Crystallography Open Database"}, "values": {"mixing_energy_meV_per_atom": 10.5, "interaction_parameter_eV_per_shared_site": 0.084, "formation_energy_eV_per_atom": -0.359, "density_g_per_cm3": 7.18, "volume_Å3_per_atom": 12.6, "volume_above_vegards_law_percent": 0.2, "mean_nearest_neighbour_distances_Å": {"Ni–Si": 2.35, "Ni–Ge": 2.4, "Si–Si": 2.7, "Si–Ge": 2.74, "Ge–Ge": 2.78}}, "ground_state": {"method": "r²SCAN", "program": "dft", "energy_above_hull_meV_per_atom": 38}, "notes_on_the_results": {"notes": ["Among measured and predicted phases the hull is of Ni2Si (Pnma) and Ge, and lies 28 meV per atom below the end members in this structure, from which the mixing energy is taken.", "The mixing energy takes the end members on the cell's own k-points, and would be 10.6 meV per atom with them on their usual meshes. In our tests on small cells of metals, the k-points left errors of up to 4 meV per atom in the mixing energy.", "The structure is the supercell's average, in NiSi's symmetry, and the atoms lie up to 0.10 Å from its sites. A learned potential took the relaxation's first steps, and DFT finished it.", "Another structure of this formula, one from OQMD in space group Pmn2_1, lies 2 meV per atom below the crystal, which counts as a tie, and has nearly the same volume."]}, "run_times": {"this_property": ["r²SCAN single point, 12 runs (8 atoms): from 5 s (350 k-points, light settings) to 60 s (320 k-points, spin-polarised, light settings) on 4 vCPUs, summing to 5.5 min.", "r²SCAN single point (64 atoms, 5×5×5 k-mesh): 23 min on 16 vCPUs (AMD EPYC).", "r²SCAN relaxation, 3 runs: from 40 s (8 atoms, 350 k-points, 7 steps) to 30 min (64 atoms, 4×4×4 k-mesh, 5 steps) on 16 vCPUs, summing to 31 min.", "r²SCAN single point with band energies, 2 runs (8 atoms): 8 s (480 k-points, bands at 390 k-points) and 9 s (400 k-points, bands at 345 k-points) on 16 vCPUs (AMD EPYC).", "The learned potential PET-OMat, first guess at the structure, which DFT may not use (8 atoms): 8 s on 4 vCPUs (AMD EPYC).", "The learned potential PET-MAD, relaxations of the shaken end members, with the choice of their supercell (64 atoms): 36 s on 4 vCPUs (AMD EPYC).", "icet and the learned potential PET-MAD, search for a special quasirandom structure, and its relaxation to start DFT from (64 atoms): 47 s on 4 vCPUs (AMD EPYC).", "Together these used 15 vCPU-hours.", "Its runs, timed or not, include those on its pure end members."]}}